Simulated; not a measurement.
{"formula": "Sc2S3", "space_group": "P-1", "property": "relaxed structure and formation energy", "method": {"name": "r²SCAN", "program": "dft", "known_error": "On compounds other than oxides and halides in our tests, it missed measured formation enthalpies by 0.06 eV per atom and volumes by 1.6% on average. Its competing phases and elements may have used any of our builds. Put on one zero, their energies agreed within 0.13 meV per atom in nine of ten, but about one magnetic run in fifty ended in another state."}, "notes": ["A learned potential took the relaxation's first steps, and DFT finished it. No distortion of lower symmetry was looked for, except any that an order of spins or orbitals brings, so the crystal may be unstable against one.", "The hull is built from a list of measured and predicted phases of these elements, in the same method. Most of those were relaxed by a learned potential and then loosely by DFT, which in a few left the potential's cell as it was.", "In our tests the cohesive energies of 22 transition metals missed by 0.4 eV per atom on average, and a compound carries its elements' errors in proportion.", "A label such as Sc1 counts that element's sites, in the structure's order.", "The formation energy is relative to hcp Sc (ferromagnetic in r²SCAN, unlike the real metal; the moments lower that metal by about 40 meV per Sc atom) and orthorhombic S₈.", "The gap in r²SCAN is typically 20 to 30% too narrow, by our tests."], "values": {"formation_energy_eV_per_atom": -2.185, "energy_above_hull_meV_per_atom": 12, "cohesive_energy_eV_per_atom": 5.57, "band_gap_eV": 1.59, "gap_is_direct": false, "least_direct_gap_eV": 2.16, "density_g_per_cm3": 2.88, "volume_Å3_per_atom": 21.49, "magnetic_order": "none", "dimensions_of_bonding": 3, "is_polar": false, "nearest_neighbours_Å": {"Sc–S": 2.54}, "neighbours": {"Sc1, Sc2, Sc3, Sc4 and Sc5": "6 S at 2.54 to 2.64 Å [ScS₆ octahedron, angles 83 to 101°]", "S1, S2, S3, S4, S5 and S6": "4 Sc at 2.54 to 2.64 Å"}, "shortest_distances_of_other_pairs_Å": {"Sc–Sc": 3.33}, "lowest_mixture_of_other_formulas": [{"formula": "Sc5S7", "space_group": "C2/m", "share_of_atoms": 0.96, "formation_energy_eV_per_atom": -2.158, "structure_is_by_analogy": true}, {"formula": "S", "share_of_atoms": 0.04}], "energy_above_that_mixture_meV_per_atom": -113}, "measured": ["Measured on Sc2S3 (Fddd): band gap 2.8 eV.", "Measured on Sc2S3 (Fddd): band gap 2.78 eV.", "Measured on Sc2S3 (Fddd): band gap 2.53 eV (powder, diffuse reflection spectroscopy).", "Measured on Sc2S3 (Fddd): cohesive energy 5.71 eV per atom (heats of formation).", "Measured on Sc2S3 (Fddd): density 2.91 g/cm³.", "Measured on Sc2S3 (Fddd): formation enthalpy -1171.5 kJ/mol (298 K).", "Measured on Sc2S3 (Fddd): formation enthalpy -1171.5 kJ/mol, or -2.4284 eV/atom (298 K)."], "structure": {"cell": {"a": 6.41, "b": 6.409, "c": 12.266, "alpha": 79.98, "beta": 85.02, "gamma": 60.04}, "sites": [["Sc", "1a", 0, 0, 0], ["Sc", "1g", 0, 0.5, 0.5], ["Sc", "2i", 0.3324, 0.3327, 0], ["Sc", "2i", 0.3329, 0.8409, 0.4778], ["Sc", "2i", 0.3349, 0.7474, 0.7531], ["S", "2i", 0.0086, 0.7069, 0.8806], ["S", "2i", 0.0258, 0.1134, 0.6186], ["S", "2i", 0.3214, 0.4858, 0.6185], ["S", "2i", 0.3335, 0.0309, 0.8806], ["S", "2i", 0.343, 0.6171, 0.1213], ["S", "2i", 0.3467, 0.218, 0.3815]], "relaxed_in": "r²SCAN", "before_relaxation": {"source": "a guess, made by putting other elements into another crystal's structure, and relaxing or resizing it with learned potentials", "space_group": "P-1", "cell": {"a": 6.415, "b": 6.415, "c": 12.33, "alpha": 80.03, "beta": 85.02, "gamma": 60.02}, "sites": [["Sc", "1a", 0, 0, 0], ["Sc", "1g", 0, 0.5, 0.5], ["Sc", "2i", 0.3335, 0.3338, 0.0001], ["Sc", "2i", 0.3331, 0.8404, 0.4791], ["Sc", "2i", 0.3338, 0.7485, 0.7534], ["S", "2i", 0.0089, 0.7069, 0.8812], ["S", "2i", 0.0246, 0.1138, 0.6185], ["S", "2i", 0.3223, 0.4849, 0.6183], ["S", "2i", 0.3336, 0.0302, 0.8812], ["S", "2i", 0.3434, 0.617, 0.1214], ["S", "2i", 0.3469, 0.2167, 0.3816]]}}, "notes_on_the_results": {"notes": ["Through its 6 S, each Sc shares a face with 0 to 1 Sc, edges with 3 to 8 Sc, and corners with 2 to 9 Sc (Sc–S–Sc 129 to 177°).", "The crystal lies 12 meV per atom above another structure of this formula, one from the Materials Project in space group Fddd. That structure has a formation energy of −2.197 eV per atom and 21.4 Å³ per atom, and is listed with 20 atoms in its primitive cell. On its own mesh of k-points, that structure's gap is 1.4 eV in r²SCAN. The Materials Project or the COD lists a sample in that space group.", "The relaxed crystal is itself among the listed phases, one built by analogy with a form of Sc₂Te₃.", "No moments survive from a start with parallel spins.", "The band gap is indirect, from Γ to the zone-boundary point k = (0.5, 0.5, 0). The least direct gap lies at the zone-boundary point k = (0, 0.5, 0.5). Here k is in the reciprocal axes of the conventional cell."]}, "run_times": {"relaxation_and_ground_state": ["The learned potential PET-MAD, first guess at the structure, which DFT may not use (20 atoms): 13 s on 4 vCPUs (Intel Xeon).", "r²SCAN single point, 2 runs (20 atoms): 10 s (108 k-points) and 11 s (24 k-points, spin-polarised) on 16 vCPUs (AMD EPYC).", "r²SCAN relaxation (20 atoms, 24 k-points, 5 steps): 8 s on 16 vCPUs (AMD EPYC).", "r²SCAN single point with band energies, 3 runs (20 atoms, 24 k-points): from 10 s (bands at 45 k-points) to 17 s (bands at 130 k-points) on 16 vCPUs (AMD EPYC), summing to 41 s.", "Together these used 20 vCPU-minutes."]}}